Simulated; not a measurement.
{"material": "amorphous Si₅₄Al₄₆ oxide", "family": "silicate glasses and oxynitrides", "design": {"base": "Si", "second": "Al", "second_percent": 46, "third": null, "third_percent": 0, "fourth": null, "fourth_percent": 0, "nitrogen": 0}, "nominal_atomic_percent": {"Al": 16.61, "O": 63.9, "Si": 19.49}, "method": "One cell of this glass, which learned potentials quenched from the melt and DFT then relaxed. One cell's values scatter about the glass's. Springs kept the hot anions from pairing. So fast a quench leaves more disorder than a real glass has, and the composition may really crystallise or unmix. VASP then calculated the cells in r²SCAN+rVV10 at one k-point, without spin. A cell counts as relaxed if no force is over 0.15 eV/Å. A learned potential proposes how the ions follow a strain or a field, and directions in which it slides are pinned. That can leave one cell's modulus a fifth too high. The moduli are Voigt's averages, an upper bound. Neighbours are counted within 1.32 times the cation's usual distance to its three nearest anions, and their means are over the cations. The mean bond length averages each kind of bond's median. The formation energy is from the elements' crystals and molecules, whose runs had their own cutoff and k-meshes, with no correction. The electrons' responses are plain r²SCAN's. The spectrum is of independent electrons on a finer mesh, with the empty bands raised by HSE06's shift. Tauc's line is fitted where α is 30,000 to 200,000 per cm, and no gap is given where it ends well below the cells' lowest transitions. The index is at 633 nm, from ε∞ in a finite field, with that spectrum's dispersion.", "check_against_measurements": {"summary": "Against measurements on dense films and bulk glasses of oxides and oxynitrides, this method's mean error, and its root-mean-square error in a change, were: density 1% low and 5% (45 cases); Young's modulus 18% low and 21% (29 cases); index 1% high and 3% (34 cases); dielectric constant κ 3% low and 37% (76 cases); Tauc gap 13% low and 23% (31 cases, and 1 with no value). Over amorphous materials of all sorts, they were 1% high and 2% for 50 bond lengths, and 1% high and 13% for 53 coordination numbers. No formation energy or thermal conductivity was compared.", "properties": {"density": {"bar": "met", "least_change_taken_as_resolved": "12%"}, "Young's modulus": {"bar": "missed, with an error in a change of 21% (23% among films), against a bar of 11% and 64% for predicting no change", "least_change_taken_as_resolved": "26%"}, "refractive index": {"bar": "missed, with an error in a change of 4.1% among films, against a bar of 3.5% and 19% for predicting no change", "least_change_taken_as_resolved": "7%"}, "dielectric constant κ": {"bar": "missed, with an error in a change of 37% (45% among films), against a bar of 15% and 90% for predicting no change", "least_change_taken_as_resolved": "45%"}, "Tauc gap": {"bar": "missed, with an error in a change of 23%, against a bar of 9% and 39% for predicting no change", "least_change_taken_as_resolved": "26%"}, "mean bond length": {"bar": "missed, with an error in a change of 2.7% among films, against a bar of 2% and 22% for predicting no change", "least_change_taken_as_resolved": "4%"}, "mean coordination number": {"bar": "missed, with an error in a change of 13% (15% among films), against a bar of 10% and 69% for predicting no change", "least_change_taken_as_resolved": "17%"}}}, "atoms_in_the_cell": {"Al": 16, "O": 62, "Si": 19}, "density_g_per_cm3": 2.634, "youngs_modulus_gpa": 88.693, "mean_coordination": 4.171, "mean_bond_length_angstrom": 1.701, "formation_energy_ev_per_atom": -3.025, "bulk_modulus_gpa": 70.126, "shear_modulus_gpa": 34.398, "failures": [], "structure_from_the_learned_potential": {"cubic_cell_side_angstrom": 10.76, "positions_angstrom": {"Al": [[4.73, 5.042, 4.763], [7.175, 9.012, 8.5], [3.531, 1.284, 2.785], [5.148, 8.6, 0.036], [1.161, 7.764, 3.933], [10.553, 3.621, 7.56], [8.564, 4.672, 10.035], [10.0, 8.764, 1.951], [6.508, 7.739, 5.139], [7.568, 10.714, 5.902], [5.976, 9.795, 3.25], [9.646, 0.093, 8.277], [8.843, 0.77, 2.985], [1.763, 0.577, 6.887], [2.257, 7.761, 0.971], [9.868, 6.675, 8.405]], "O": [[8.843, 6.134, 0.189], [3.77, 7.93, 7.432], [8.194, 10.092, 7.443], [10.178, 7.408, 3.113], [2.669, 10.743, 5.46], [3.014, 2.515, 3.872], [1.877, 2.275, 6.407], [8.461, 7.759, 9.042], [6.943, 4.532, 9.622], [4.132, 7.601, 1.118], [8.381, 0.806, 0.908], [4.577, 3.65, 10.048], [9.058, 2.475, 2.91], [8.956, 3.357, 0.47], [0.82, 9.391, 4.241], [7.532, 10.388, 2.644], [1.662, 6.158, 1.05], [0.547, 2.331, 8.517], [6.442, 7.443, 10.58], [0.083, 1.633, 0.241], [9.552, 4.844, 8.595], [9.726, 2.713, 6.278], [2.856, 3.829, 1.307], [2.612, 1.954, 10.229], [5.252, 6.504, 5.698], [0.405, 7.343, 9.292], [0.284, 4.121, 2.068], [10.036, 7.026, 6.737], [8.895, 0.544, 4.847], [2.65, 10.4, 8.077], [10.723, 9.956, 9.31], [8.911, 1.461, 9.158], [10.219, 10.468, 2.505], [4.366, 1.919, 5.921], [1.47, 6.712, 5.195], [10.015, 5.394, 4.765], [6.764, 9.492, 4.936], [2.579, 7.818, 2.861], [4.886, 10.201, 6.698], [7.357, 9.965, 10.002], [3.397, 4.396, 5.659], [0.968, 4.048, 10.346], [4.986, 5.724, 8.315], [5.71, 3.291, 7.676], [7.806, 6.946, 4.319], [0.786, 4.839, 6.885], [0.442, 1.291, 4.315], [10.712, 0.347, 6.781], [0.556, 8.603, 0.852], [5.818, 9.751, 1.265], [6.436, 7.886, 7.221], [2.156, 0.251, 2.505], [4.421, 1.792, 1.376], [5.274, 8.168, 3.52], [4.748, 0.232, 3.885], [8.466, 8.662, 1.011], [5.98, 3.843, 5.05], [6.803, 1.466, 6.083], [2.453, 8.683, 10.203], [8.671, 5.099, 2.617], [4.385, 5.761, 3.217], [5.041, 9.322, 9.157]], "Si": [[0.246, 5.996, 5.945], [3.7, 2.807, 0.355], [4.217, 0.286, 5.482], [7.429, 10.152, 0.86], [3.956, 9.486, 7.928], [1.463, 4.609, 1.035], [5.05, 6.947, 7.286], [1.105, 2.459, 9.997], [5.549, 4.296, 8.931], [2.952, 2.897, 5.416], [8.028, 7.451, 10.613], [0.836, 8.744, 9.91], [9.263, 1.746, 10.677], [10.156, 1.376, 5.555], [5.869, 2.728, 6.184], [4.151, 7.251, 2.748], [9.474, 3.785, 2.127], [0.888, 10.752, 3.425], [9.098, 6.208, 3.741]]}}, "structure_relaxed_by_dft": {"cubic_cell_side_angstrom": 10.726, "positions_angstrom": {"Al": [[4.715, 5.022, 4.736], [7.138, 8.994, 8.469], [3.542, 1.283, 2.774], [5.132, 8.56, 0.037], [1.156, 7.744, 3.924], [10.518, 3.604, 7.543], [8.553, 4.659, 10.012], [9.97, 8.75, 1.954], [6.485, 7.713, 5.133], [7.554, 10.669, 5.871], [5.947, 9.755, 3.244], [9.607, 0.109, 8.246], [8.802, 0.776, 2.965], [1.747, 0.583, 6.88], [2.252, 7.735, 0.963], [9.819, 6.66, 8.372]], "O": [[8.854, 6.122, 0.188], [3.74, 7.9, 7.401], [8.163, 10.071, 7.42], [10.149, 7.389, 3.108], [2.645, 10.706, 5.448], [3.01, 2.511, 3.854], [1.856, 2.271, 6.381], [8.417, 7.733, 9.007], [6.933, 4.514, 9.612], [4.113, 7.567, 1.108], [8.336, 0.816, 0.915], [4.552, 3.635, 10.0], [9.01, 2.478, 2.925], [8.938, 3.35, 0.482], [0.809, 9.373, 4.204], [7.502, 10.349, 2.642], [1.656, 6.133, 1.044], [0.55, 2.301, 8.488], [6.423, 7.399, 10.586], [0.08, 1.606, 0.25], [9.525, 4.827, 8.564], [9.68, 2.709, 6.261], [2.851, 3.8, 1.311], [2.614, 1.923, 10.207], [5.23, 6.477, 5.673], [0.399, 7.327, 9.246], [0.285, 4.097, 2.08], [9.994, 6.996, 6.702], [8.873, 0.535, 4.816], [2.637, 10.374, 8.064], [10.678, 9.94, 9.281], [8.872, 1.481, 9.124], [10.187, 10.46, 2.473], [4.346, 1.918, 5.913], [1.483, 6.707, 5.194], [10.008, 5.362, 4.735], [6.74, 9.455, 4.917], [2.567, 7.795, 2.851], [4.868, 10.167, 6.682], [7.328, 9.936, 9.973], [3.388, 4.392, 5.649], [0.962, 4.014, 10.319], [4.982, 5.714, 8.302], [5.72, 3.289, 7.645], [7.782, 6.919, 4.317], [0.796, 4.81, 6.866], [0.447, 1.31, 4.287], [10.669, 0.347, 6.749], [0.552, 8.571, 0.847], [5.78, 9.716, 1.269], [6.411, 7.866, 7.187], [2.163, 0.261, 2.472], [4.451, 1.79, 1.377], [5.25, 8.133, 3.515], [4.729, 0.233, 3.876], [8.443, 8.64, 1.014], [5.964, 3.823, 5.007], [6.779, 1.446, 6.046], [2.448, 8.664, 10.163], [8.631, 5.098, 2.598], [4.366, 5.722, 3.187], [5.04, 9.266, 9.121]], "Si": [[0.26, 5.97, 5.926], [3.705, 2.788, 0.356], [4.195, 0.286, 5.469], [7.392, 10.12, 0.864], [3.937, 9.452, 7.907], [1.459, 4.584, 1.04], [5.026, 6.922, 7.257], [1.107, 2.425, 9.972], [5.544, 4.286, 8.906], [2.937, 2.897, 5.398], [8.008, 7.426, 10.588], [0.828, 8.725, 9.874], [9.227, 1.744, 10.648], [10.123, 1.381, 5.524], [5.858, 2.718, 6.155], [4.134, 7.217, 2.735], [9.436, 3.777, 2.131], [0.889, 0.013, 3.392], [9.073, 6.19, 3.732]]}}, "run_times": ["melt and quench on the learned potential PET-MAD-S 1.6, 3 runs (97 atoms): 6,291 to 6,544 s each on 4 vCPUs (AMD EPYC).", "r²SCAN+rVV10 relaxation in VASP, 6 runs (97 atoms): 187 to 283 s each on 16 vCPUs (AMD EPYC, Intel Xeon).", "r²SCAN response to a field in VASP, 4 runs (97 atoms): 554 to 899 s each on 16 vCPUs (AMD EPYC, Intel Xeon).", "r²SCAN+rVV10 force constants in VASP, 4 runs (97 atoms): 357 to 645 s each on 16 vCPUs (AMD EPYC, Intel Xeon).", "r²SCAN+rVV10 elastic constants in VASP, 6 runs (97 atoms): 476 to 868 s each on 16 vCPUs (AMD EPYC, Intel Xeon).", "HSE06 levels in VASP, 4 runs (97 atoms): 97 to 128 s each on 16 vCPUs (AMD EPYC).", "r²SCAN optical spectrum in VASP, 4 runs (97 atoms): 297 to 627 s each on 16 vCPUs (AMD EPYC, Intel Xeon).", "melt and quench on the learned potential PET-MAD-S 1.6 (with VASP's single points, to correct its pressure), 3 runs (97 atoms): 6,417 to 6,493 s each on 4 vCPUs (AMD EPYC).", "r²SCAN response to a field in VASP (again, by damped steps, as the Born charges had missed their sum rule), 2 runs (97 atoms): 1,303 to 1,658 s each on 16 vCPUs (AMD EPYC)."]}